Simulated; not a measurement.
{"formula": "Ba2GaSnAs", "space_group": "P2_1/m", "property": "relaxed structure and formation energy", "method": {"name": "r²SCAN+rVV10", "program": "dft", "known_error": "On compounds with a large volume per atom in our tests, it missed measured formation enthalpies by 0.06 eV per atom and volumes by 1.7% on average. Its competing phases and elements may have used any of our builds. Put on one zero, their energies agreed within 0.13 meV per atom in nine of ten, but about one magnetic run in fifty ended in another state."}, "notes": ["A learned potential took the relaxation's first steps, and DFT finished it. No distortion of lower symmetry was looked for, except any that an order of spins or orbitals brings, so the crystal may be unstable against one.", "The values with spin–orbit coupling rest on a further run, with no atom moved. All the others leave it out.", "The hull is built from a list of measured and predicted phases of these elements, in the same method. Most of those were relaxed by a learned potential and then loosely by DFT, which in a few left the potential's cell as it was.", "A label such as Ba1 counts that element's sites, in the structure's order.", "Our list of phases has no other structure of this formula, so none was compared."], "caution": "Some of these results are doubtful; see the notes after them.", "values": {"formation_energy_eV_per_atom": -0.935, "energy_above_hull_meV_per_atom": 38, "cohesive_energy_eV_per_atom": 3.74, "band_gap_eV": 0.0, "states_at_fermi_level_per_eV_per_atom": 0.03, "unenhanced_sommerfeld_coefficient_mJ_per_K2_per_mol_of_atoms": 0.07, "density_g_per_cm3": 5.05, "volume_Å3_per_atom": 35.39, "magnetic_order": "none", "formation_energy_with_spin_orbit_eV_per_atom": -0.937, "band_gap_with_spin_orbit_eV": 0.0, "states_at_fermi_level_with_spin_orbit_per_eV_per_atom": 0.03, "dimensions_of_bonding": 3, "is_polar": false, "nearest_neighbours_Å": {"Ga–As": 2.38, "Ga–Sn": 2.71, "Ba–As": 3.13}, "neighbours": {"Ba1": "2 As at 3.23 Å (91° apart), 3 Ga (1 at 3.59 and 2 at 3.80 Å) and 3 Sn (2 at 3.69 and 1 at 3.98 Å) [1 more Sn at 4.19 Å]", "Ba2": "3 As (1 at 3.13 and 2 at 3.26 Å), 1 Ga at 3.65 Å and 2 Sn at 3.78 Å [1 more Sn at 4.05 Å]", "Ga": "1 As at 2.38 Å and 2 Sn at 2.71 Å", "Sn": "2 Ga at 2.71 Å (116° apart) and 6 Ba at 3.69 to 4.05 Å [1 more Ba at 4.19 Å]", "As": "1 Ga at 2.38 Å and 5 Ba (1 at 3.13, 2 at 3.23 and 2 at 3.26 Å) [AsGaBa₅ octahedron, angles 84 to 100°]"}, "lowest_mixture_of_other_formulas": [{"formula": "Ba3GaAs3", "space_group": "Pnma", "share_of_atoms": 0.467, "formation_energy_eV_per_atom": -1.243, "structure_is_from": "the Materials Project"}, {"formula": "BaGaSn", "space_group": "P6_3/mmc", "share_of_atoms": 0.4, "formation_energy_eV_per_atom": -0.694, "structure_is_by_analogy": true}, {"formula": "BaSn", "space_group": "Cmcm", "share_of_atoms": 0.133, "formation_energy_eV_per_atom": -0.87, "structure_is_from": "the Materials Project"}], "energy_above_that_mixture_meV_per_atom": 38}, "structure": {"cell": {"a": 7.931, "b": 4.608, "c": 10.139, "beta": 107.24}, "sites": [["Ba", "2e", 0.1972, 0.25, 0.4019], ["Ba", "2e", 0.238, 0.25, 0.9672], ["Ga", "2e", 0.516, 0.25, 0.7381], ["Sn", "2e", 0.6724, 0.25, 0.3004], ["As", "2e", 0.8292, 0.25, 0.8263]], "relaxed_in": "r²SCAN+rVV10", "before_relaxation": {"source": "a calculated one from the Alexandria database", "space_group": "P2_1/m", "cell": {"a": 8.029, "b": 4.666, "c": 10.264, "beta": 107.34}, "sites": [["Ba", "2e", 0.1998, 0.25, 0.4016], ["Ba", "2e", 0.2377, 0.25, 0.9687], ["Ga", "2e", 0.5142, 0.25, 0.7385], ["Sn", "2e", 0.6767, 0.25, 0.3004], ["As", "2e", 0.8292, 0.25, 0.8258]]}}, "notes_on_the_results": {"notes": ["The states at the Fermi level are averaged over about 0.1 eV. Its bands overlap so little that this average may be what gives it most of them, so they and the Sommerfeld coefficient are only rough.", "Through its 2 As, Ba1 shares an edge with 1 Ba, and corners with 6 Ba (Ba–As–Ba 91 to 167°). Through its 3 As, Ba2 shares edges with 3 Ba, and corners with 6 Ba (Ba–As–Ba 90 to 167°). That count leaves out Ga and Sn.", "The formation energy is relative to bcc Ba, α-Ga, grey Sn and grey As.", "No moments survive from a start with parallel spins.", "Any gap is under 0.05 eV, as the valence and conduction bands touch or nearly do. They are at most 0.02 eV apart.", "With spin–orbit coupling any gap is at most 0.02 eV.", "Its bands, in r²SCAN+rVV10, touch or overlap only slightly, and that functional can close a real gap."]}, "run_times": {"relaxation_and_ground_state": ["The learned potential PET-MAD, first guess at the structure, which DFT may not use (10 atoms): 20 s on 4 vCPUs (AMD EPYC).", "r²SCAN+rVV10 single point, 2 runs (10 atoms): 17 s (96 k-points, light settings) and 27 s (32 k-points, spin-polarised) on 4 vCPUs (AMD EPYC).", "r²SCAN+rVV10 single point (10 atoms, 96 k-points, spin-polarised, light settings): 9 s on 16 vCPUs (AMD EPYC).", "r²SCAN+rVV10 relaxation, 2 runs (10 atoms): 25 s (96 k-points, 7 steps) and 37 s (270 k-points, 2 steps) on 16 vCPUs.", "r²SCAN+rVV10 single point with band energies, 3 runs (10 atoms, 120 k-points): from 8 s (bands at 20 k-points) to 35 s (bands at 209 k-points) on 16 vCPUs (AMD EPYC), summing to 52 s.", "r²SCAN+rVV10 single point with density of states (10 atoms, 48 k-points, 384-point k-mesh for the density of states): 17 s on 16 vCPUs (AMD EPYC).", "r²SCAN+rVV10+SOC single point with density of states (10 atoms, 48 k-points, 384-point k-mesh for the density of states): 3.3 min on 16 vCPUs (AMD EPYC).", "r²SCAN+rVV10+SOC single point with band energies (10 atoms, 48 k-points, bands at 16 k-points): 17 s on 16 vCPUs (AMD EPYC).", "Together these used 99 vCPU-minutes."]}}